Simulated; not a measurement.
{"fragment": "RhF", "formula": "RhF", "covered_by": "N*, 6 in the cell, or 6.0 a nm²", "face": "Rh(111)", "about": "Part of a network of reactions for the thermal atomic layer deposition of Rh on itself. The slab was cut from the crystal at rev-vdW-DF2's lattice (a = 3.811 Å), and is 6.6 Å thick, with its lowest 50% of atoms held. In rev-vdW-DF2's tests of this slab with Cl, CO and an adatom, a finer k-mesh than the energies' moved an energy of adsorption by up to 0.01 eV (0.6%), a wider cell (where the site was the same) by 0.04 eV (2.1%), and more held layers by 0.06 eV (3.0%), where the percentages are of those energies' mean size. The clean slab has no moment in rev-vdW-DF2, but r²SCAN+rVV10 has a magnetic state that is 3 meV an atom lower, which isn't used.", "method": "Plane-wave PAW DFT in our DFT code. rev-vdW-DF2 made the structures and vibrations, from starts that learned potentials proposed, and r²SCAN+rVV10, optB88-vdW and RPBE are single points on those structures. optB88-vdW is close kin to rev-vdW-DF2, so their agreement shows little. RPBE has no dispersion, so it binds large fragments too weakly, to the slab and to each other. A star marks what is adsorbed. Energies are electronic, with no zero-point energy unless they say so. PET-MAD ran with D3 dispersion. The slab is Rh64, with its lowest 32 atoms held, in a cell of 1.01 nm² by 25 Å, with a dipole correction. Its k-mesh is 2×2 shifted for structures and 3×3 shifted for energies, which are extrapolated from a Gaussian smearing of 0.2 eV. Each energy had a search for lower electronic states. rev-vdW-DF2's also tested for a magnet, and the other methods have spin only where it found one. In a bond or a structure the slab's atoms are marked (s) and the layer's (l), and z is from the slab's highest atom under the layer alone. Atoms count as bonded within 1.22 times the sum of their covalent radii plus 0.1 Å, and hollows of different stacking aren't told apart. Wavenumbers are with the slab held still, so by the reduced mass the stretch of a bond to one of its atoms is too low, by up to about half where that atom is much the lighter. The layer is held still too, so the stretch of a heavy atom's bond to one of its light atoms can be several times too low. The layer's copies are spectators, and whatever the equation names is added to them. Every structure has that same count, which stay whole on the slab but are arranged anew, and its energy is taken against the layer alone, as its own search arranged it, which needn't be the lowest way. What is added can squeeze the spectators into the rest of a small cell, which can cost more than on a wide face at this coverage. Only a metal atom that is added, bare or in a complex, may bond to spectators, and not if one of its ligands is their like. Any other bond to one counts as another species, and so as another step. Whether such a layer would form, or last at a process's temperature, isn't tested here.", "the_layer_alone_in_rev-vdW-DF2": {"copies_by_their_bonds": {"N to 3 Rh": 6}}, "known_errors": ["Against 9 binding energies of H, O and small molecules on Ru, Rh and Ir, derived from measurements, the mean absolute error was 0.33 eV (29% of the mean size) in rev-vdW-DF2, 0.49 (43%) in r²SCAN+rVV10, 0.33 (29%) in optB88-vdW and 0.29 (25%) in RPBE. In rev-vdW-DF2, all of them were too strong. RPBE's error is mostly that of NH₃ and two alkanes, which it binds too weakly or not at all. In rev-vdW-DF2, 7 differences between them of over 0.2 eV (0.61 on average) were 25% off, and 100% had the right sign. So rev-vdW-DF2 missed our pass mark (0.2 eV and 25%, with differences under 50% off and 85% right in sign). Trends between faces are barely tested. No measured case had a halogen, a precursor or a large ligand, or was on Mo or a compound.", "In all 26 whole reactions that were checked against tabulated enthalpies (of metal halides, carbonyls and RuO₄), all four methods put the way from the gaseous precursor to the film too far uphill, by a mean 1.6 to 1.9 eV a molecule (47% to 57% of the mean size). Their spread doesn't show this error, and how it's shared among the steps is unknown.", "That check is of clean faces. Among spectators only two values were checked, water's binding among O on Ru and CO's barrier to burning among O on Rh (with 0.44 of a layer, against the measured 0.5), and the mean absolute error was 0.18 eV (20% of the mean size) in rev-vdW-DF2, 0.33 (37%) in r²SCAN+rVV10, 0.18 (21%) in optB88-vdW and 0.27 (30%) in RPBE. These are too few for a pass.", "A lower arrangement may exist. A fragment that is no step's reactant has seldom had such a start.", "Of 161 random states and tops on covered faces, a search twice as long from another seed found one lower by over 0.1 eV for 29 (18%), by 1.12 eV at most, and only a higher one for 25. It found one for 1 of the 2 that had none.", "In 14 random cases with no spin in the narrower cells, VASP's r²SCAN+rVV10 gave the saddles' heights over their two ends within 0.008 eV of this program's on average (1.0% of their mean size), and 0.04 eV at worst."], "search": "The learned potential PET-MAD relaxed 56 starts, and then 32 changes to the lowest. Another learned potential relaxed the lowest again. DFT relaxed 5 of the proposed structures.", "reaction": "Rh(solid) + HF(g) → RhF* + 0.5 H2(g)", "its_energy_eV": {"covered": {"rev-vdW-DF2": 1.04, "r²SCAN+rVV10": 1.1, "optB88-vdW": 0.93, "RPBE": 1.05, "range": "0.17 eV, 17% of their mean size (0.17 eV without RPBE)", "signs": "agree"}, "clean": {"rev-vdW-DF2": 1.03, "r²SCAN+rVV10": 1.02, "optB88-vdW": 0.92, "RPBE": 1.01}}, "rise_from_the_clean_face_eV": {"rev-vdW-DF2": 0.01, "r²SCAN+rVV10": 0.08, "optB88-vdW": 0.01, "RPBE": 0.04, "range": "0.07 eV, of values near zero (0.07 eV without RPBE)", "signs": "too near zero to tell"}, "in_rev-vdW-DF2": {"bonded": "Rh to 3 Rh; Rh to a spectator's N (×2)", "bonded_on_the_clean_face": "Rh to 3 Rh", "bonds_to_the_slab_Å": {"Rh1–Rh(s)": [2.63, 2.72, 3.11]}, "own_bonds_Å": {"Rh1–F2": 1.9}, "bader_charge_e": 0.39, "bader_charges_e": {"Rh1": 0.94, "F2": -0.55}, "work_function_eV": {"the_layer_alone": 6.04, "with_it": 6.59}, "wavenumbers_cm-1": "34 74 104 195 207 580", "to_the_nearest_spectators_Å": ["Rh1–N(l) 1.84", "Rh1–N(l) 1.94", "Rh1–N(l) 4.83"], "structure_Å": "Rh1 0.00 0.00 2.04; F2 -0.29 -0.31 3.89; Rh(s) 1.57 0.23 -0.17; Rh(s) 0.15 -2.14 -0.21; Rh(s) -1.24 0.24 -0.27; N(l) 0.89 1.40 1.23; N(l) -1.04 -1.26 1.00; N(l) 2.86 -3.70 0.82"}, "run_times": ["a search for a fragment's layers with the learned potential PET-MAD (84 atoms): 974 s on 16 vCPUs (AMD EPYC).", "anneals by molecular dynamics, and relaxations with a learned potential, and not DFT (70 atoms): 98 s on one shared H100.", "relaxations with a learned potential, and not DFT, 2 runs (70 to 72 atoms): 1 to 2 s each on one shared H100.", "rev-vdW-DF2 relaxation of a slab in our DFT code, 9 runs (70 to 72 atoms): 39 to 317 s each on 16 vCPUs (AMD EPYC, Intel Xeon).", "rev-vdW-DF2 single point on a slab in our DFT code, with a search for lower electronic states, 4 runs (70 to 72 atoms): 27 to 849 s each on 16 vCPUs (AMD EPYC, Intel Xeon).", "a search for a fragment's poses with the learned potential PET-MAD (66 atoms): 134 s on 16 vCPUs (AMD EPYC).", "a search for a fragment's poses among spectators with the learned potential PET-MAD (72 atoms): 124 s on 16 vCPUs (AMD EPYC).", "r²SCAN+rVV10 single point on a slab in our DFT code, with a search for lower electronic states, 2 runs (70 to 72 atoms): 507 to 560 s each on 16 vCPUs (Intel Xeon).", "optB88-vdW single point on a slab in our DFT code, with a search for lower electronic states, 2 runs (70 to 72 atoms): 40 to 44 s each on 16 vCPUs (AMD EPYC).", "RPBE single point on a slab in our DFT code, with a search for lower electronic states, 2 runs (70 to 72 atoms): 114 to 155 s each on 16 vCPUs (Intel Xeon).", "rev-vdW-DF2 force constants of an adsorbate by finite differences in our DFT code (72 atoms): 166 s on 16 vCPUs (AMD EPYC)."]}